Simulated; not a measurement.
{"formula": "PbSiO3", "space_group": "P2/c", "property": "relaxed structure and ground state", "method": {"name": "r²SCAN0", "program": "dft", "in_general": "The crystal is relaxed with density functional theory in a plane-wave PAW code, using r²SCAN0, a hybrid of r²SCAN with a quarter of exact exchange, with spin. DFT starts from a learned potential's guess (PET-MAD or PET-OMat) where that lies near the starting structure, and from the starting structure too where the guess goes far. A few collinear magnetic orders are tried wherever a moment survives, and the relaxation keeps the starting symmetry unless such an order lowers it. All this is at 0 K, for perfectly ordered crystals, without zero-point energy, spin–orbit coupling, a Hubbard U or long-range dispersion forces. Here r²SCAN relaxes each crystal first and searches its magnetic orders. r²SCAN0 then relaxes it again on a coarser k-mesh, and its energy is corrected to the usual mesh by the change that r²SCAN shows between the two. In HSE06, where we tested it, that leaves an error of about 2 meV per atom in an insulator, and up to 20 in a metal. Where both functionals give a crystal no moments and a gap of over 0.15 eV, and r²SCAN shows that the coarser mesh displaces its structure, that is corrected in the same way.", "caveats": ["Spin–orbit coupling, which is left out, may narrow this gap. In our tests on 186 insulators with lead, pooled over methods from PBE and r²SCAN to hybrids and G₀W₀, it took 0.3 eV off the gap in the median, and up to 1.4."]}, "structure": {"cell": {"a": 11.242, "b": 7.033, "c": 12.983, "beta": 119.98}, "sites": [["Pb", "4g", 0.1285, 0.4419, 0.1747], ["Pb", "4g", 0.2026, 0.1927, 0.8991], ["Pb", "4g", 0.4347, 0.118, 0.3444], ["Si", "4g", 0.1388, 0.0948, 0.6065], ["Si", "4g", 0.2502, 0.3197, 0.4609], ["Si", "4g", 0.4629, 0.372, 0.8451], ["O", "2a", 0, 0, 0], ["O", "2f", 0.5, 0.7258, 0.25], ["O", "4g", 0.1045, 0.2174, 0.6946], ["O", "4g", 0.1436, 0.4574, 0.3559], ["O", "4g", 0.1841, 0.2582, 0.5425], ["O", "4g", 0.2475, 0.0712, 0.1686], ["O", "4g", 0.2831, 0.1335, 0.4083], ["O", "4g", 0.3618, 0.4501, 0.2878], ["O", "4g", 0.389, 0.4422, 0.5444], ["O", "4g", 0.3994, 0.208, 0.8895]], "relaxed_in": "r²SCAN0", "starting_structure": "a measured one from the Crystallography Open Database", "before_relaxation": {"space_group": "P2/c", "cell": {"a": 11.23, "b": 7.08, "c": 12.951, "beta": 119.57}, "sites": [["Pb", "4g", 0.1292, 0.4333, 0.1739], ["Pb", "4g", 0.199, 0.1959, 0.9001], ["Pb", "4g", 0.4373, 0.1143, 0.3469], ["Si", "4g", 0.1378, 0.093, 0.6086], ["Si", "4g", 0.2494, 0.3176, 0.4616], ["Si", "4g", 0.4641, 0.3746, 0.8461], ["O", "2a", 0, 0, 0], ["O", "2f", 0.5, 0.7249, 0.25], ["O", "4g", 0.1005, 0.2065, 0.6964], ["O", "4g", 0.1399, 0.4503, 0.3538], ["O", "4g", 0.1842, 0.2542, 0.5424], ["O", "4g", 0.2501, 0.0735, 0.171], ["O", "4g", 0.289, 0.1272, 0.4159], ["O", "4g", 0.3626, 0.4442, 0.2868], ["O", "4g", 0.3838, 0.4403, 0.5419], ["O", "4g", 0.3999, 0.2125, 0.8929]]}}, "values": {"volume_Å3_per_atom": 14.82, "density_g_per_cm3": 6.35, "formation_energy_eV_per_atom": -2.395, "band_gap_eV": 5.16, "least_direct_gap_eV": 5.2, "magnetic_order": "none"}, "measured": ["Measured at an unlisted temperature: a = 11.230 Å, b = 7.080 Å, c = 12.951 Å and β = 119.57° (Boucher and Peacor, Zeitschrift für Kristallographie 126, 98, 1968; COD 9008141). The relaxed volume is 0.7% smaller. In the measured cell, the relaxed fractional coordinates put every atom within 0.10 Å of its measured place."], "notes_on_the_results": {"notes": ["Relaxed PbSiO₃: space group P2/c, 60 atoms in the primitive cell, 14.82 Å³ per atom, 6.35 g/cm³", "Neighbours: Pb1 has 6 O (3 at 2.27 to 2.44 and 3 at 2.88 to 2.98 Å) [2 more O at 3.41 to 3.47 Å]. Pb2 has 4 O at 2.28 to 2.54 Å [PbO₄, all to one side, with angles of 73 to 166°; 1 more O at 3.04 Å]. Pb3 has 4 O at 2.22 to 2.46 Å [PbO₄, all to one side, with angles of 73 to 153°]. Si1, Si2 and Si3 have 4 O at 1.59 to 1.64 Å [SiO₄ tetrahedron, angles 103 to 115°]. O1 has 2 Si at 1.62 Å (180° apart). O2 and O9 have 2 Si at 1.63 to 1.64 Å (130° apart). O3, O7, O8 and O10 have 1 Si at 1.60 to 1.63 Å and 2 Pb at 2.24 to 2.46 Å. O4 has 1 Si at 1.61 Å and 3 Pb (1 at 2.27, 1 at 2.54 and 1 at 2.88 Å). O5 has 2 Si at 1.63 and 1.64 Å (151° apart) and 1 Pb at 2.98 Å. O6 has 1 Si at 1.59 Å and 2 Pb at 2.22 and 2.95 Å. The shortest Si–Si distance is 2.96 Å, Pb–Si 3.37 Å and Pb–Pb 3.43 Å.", "Formation energy: −2.395 eV per atom, from fcc Pb (space group Fm-3m), Si (space group Fd-3m) and O₂ molecules.", "Magnetism: no moments.", "r²SCAN had relaxed the crystal to 14.97 Å³ per atom.", "Band gap (r²SCAN0): 5.16 eV, indirect, from the zone-boundary point k = (0.5, 0.5, 0) to the zone-boundary point k = (0, 0.5, 0). The least direct gap is 5.20 eV, at the zone-boundary point k = (0, 0.5, 0). Spin–orbit coupling, which is left out, may narrow this gap. In our tests on 186 insulators with lead, pooled over methods from PBE and r²SCAN to hybrids and G₀W₀, it took 0.3 eV off the gap in the median, and up to 1.4. On this structure r²SCAN's gap is 3.52 eV, and its least direct gap is 3.57 eV. Here k is in the reciprocal axes of the conventional cell."]}, "run_times": {"this_calculation": ["The learned potential PET-MAD, first guess at the structure, which DFT may not use (60 atoms): 14 s on 4 vCPUs (Intel Xeon).", "r²SCAN single point, 4 runs (60 atoms): from 14 s (9 k-points) to 38 s (12 k-points, spin-polarised) on 16 vCPUs, summing to 2.0 min.", "r²SCAN relaxation (60 atoms, 12 k-points, 6 steps): 63 s on 16 vCPUs (Intel Xeon).", "r²SCAN0 relaxation (60 atoms, 9 k-points, 7 steps): 1.9 min on 32 vCPUs (AMD EPYC).", "r²SCAN single point with band energies, 2 runs (60 atoms, 12 k-points): 38 s (bands at 50 k-points) and 48 s (bands at 43 k-points) on 16 vCPUs (Intel Xeon).", "r²SCAN0 single point with band energies (60 atoms, 9 k-points, bands at 3 k-points): 40 s on 32 vCPUs (AMD EPYC).", "Together these used 2.6 vCPU-hours."]}}